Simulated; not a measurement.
{"formula": "ScHfCu2Al4", "space_group": "Amm2", "property": "relaxed structure and formation energy", "method": {"name": "r²SCAN", "program": "dft", "known_error": "On alloys and other crystals with few anions or none in our tests, it missed measured formation enthalpies by 0.05 eV per atom and volumes by 1.5% on average. Its competing phases and elements may have used any of our builds. Put on one zero, their energies agreed within 0.13 meV per atom in nine of ten, but about one magnetic run in fifty ended in another state."}, "notes": ["A learned potential took the relaxation's first steps, and DFT finished it. No distortion of lower symmetry was looked for, except any that an order of spins or orbitals brings, so the crystal may be unstable against one.", "The values with spin–orbit coupling rest on a further run, with no atom moved. All the others leave it out.", "The hull is built from a list of measured and predicted phases of these elements, in the same method. Most of those were relaxed by a learned potential and then loosely by DFT, which in a few left the potential's cell as it was.", "In our tests the cohesive energies of 22 transition metals missed by 0.4 eV per atom on average, and a compound carries its elements' errors in proportion.", "The states at the Fermi level are averaged over about 0.1 eV.", "A label such as Cu1 counts that element's sites, in the structure's order.", "The formation energy is relative to hcp Sc (ferromagnetic in r²SCAN, unlike the real metal; the moments lower that metal by about 40 meV per Sc atom), hcp Hf, fcc Cu and fcc Al.", "Our list of phases has no other structure of this formula, so none was compared."], "structure": {"cell": {"a": 6.591, "b": 4.037, "c": 9.653}, "sites": [["Sc", "2a", 0, 0, 0], ["Hf", "2b", 0.5, 0, 0.1458], ["Cu", "2a", 0, 0, 0.2852], ["Cu", "2b", 0.5, 0, 0.8601], ["Al", "4c", 0.2003, 0, 0.706], ["Al", "4c", 0.3039, 0, 0.438]], "relaxed_in": "r²SCAN", "before_relaxation": {"source": "a calculated one from the Open Quantum Materials Database", "space_group": "Amm2", "cell": {"a": 6.615, "b": 4.057, "c": 9.695}, "sites": [["Sc", "2a", 0, 0, 0], ["Hf", "2b", 0.5, 0, 0.1464], ["Cu", "2a", 0, 0, 0.2855], ["Cu", "2b", 0.5, 0, 0.8603], ["Al", "4c", 0.2002, 0, 0.7049], ["Al", "4c", 0.3032, 0, 0.4394]]}}, "values": {"formation_energy_eV_per_atom": -0.423, "energy_above_hull_meV_per_atom": 45, "cohesive_energy_eV_per_atom": 4.49, "band_gap_eV": 0.0, "states_at_fermi_level_per_eV_per_atom": 0.49, "unenhanced_sommerfeld_coefficient_mJ_per_K2_per_mol_of_atoms": 1.15, "density_g_per_cm3": 5.93, "volume_Å3_per_atom": 16.05, "magnetic_order": "none", "formation_energy_with_spin_orbit_eV_per_atom": -0.422, "band_gap_with_spin_orbit_eV": 0.0, "states_at_fermi_level_with_spin_orbit_per_eV_per_atom": 0.49, "dimensions_of_bonding": 3, "is_polar": true, "nearest_neighbours_Å": {"Cu–Al": 2.47, "Sc–Cu": 2.75, "Hf–Cu": 2.76}, "neighbours": {"Sc": "3 Cu (1 at 2.75 and 2 at 2.89 Å), 10 Al (4 at 2.91 and 6 at 3.13 Å) and 2 Hf at 3.58 Å [2 more Cu at 3.56 Å]", "Hf": "3 Cu (1 at 2.76 and 2 at 2.89 Å), 10 Al (4 at 2.88, 2 at 3.10 and 4 at 3.13 Å) and 2 Sc at 3.58 Å [2 more Cu at 3.56 Å]", "Cu1": "6 Al (2 at 2.49 and 4 at 2.53 Å) and 3 Sc (1 at 2.75 and 2 at 2.89 Å)", "Cu2": "6 Al (2 at 2.47 and 4 at 2.51 Å) and 3 Hf (1 at 2.76 and 2 at 2.89 Å)", "Al1": "3 Cu (1 at 2.47 and 2 at 2.53 Å), 2 Al at 2.64 and 2.68 Å, 2 Hf at 2.88 Å and 3 Sc at 3.13 Å [2 more Al at 3.09 Å]", "Al2": "3 Cu (1 at 2.49 and 2 at 2.51 Å), 2 Al at 2.58 and 2.68 Å, 2 Sc at 2.91 Å and 3 Hf (1 at 3.10 and 2 at 3.13 Å) [2 more Al at 3.09 Å]"}, "shortest_distances_of_other_pairs_Å": {"Cu–Cu": 3.93}, "lowest_mixture_of_other_formulas": [{"formula": "ScCuAl2", "space_group": "Cmcm", "share_of_atoms": 0.444, "formation_energy_eV_per_atom": -0.478, "structure_is_from": "Alexandria"}, {"formula": "Hf2CuAl3", "space_group": "R-3m", "share_of_atoms": 0.333, "formation_energy_eV_per_atom": -0.502, "structure_is_from": "the Materials Project"}, {"formula": "ScCu6Al6", "space_group": "Immm", "share_of_atoms": 0.181, "formation_energy_eV_per_atom": -0.371, "structure_is_by_analogy": true}, {"formula": "HfAl2", "space_group": "P6_3/mmc", "share_of_atoms": 0.042, "formation_energy_eV_per_atom": -0.512, "structure_is_from": "the Materials Project"}], "energy_above_that_mixture_meV_per_atom": 45}, "notes_on_the_results": {"notes": ["No lower state came from starting with parallel or opposed spins. The first, coarse run had moments, which died in the relaxation."]}, "run_times": {"relaxation_and_ground_state": ["The learned potential PET-MAD, first guess at the structure, which DFT may not use (8 atoms): 12 s on 4 vCPUs (AMD EPYC).", "r²SCAN single point, 9 runs (8 atoms): from 12 s (240 k-points, light settings) to 25 s (240 k-points, spin-polarised, light settings) on 4 vCPUs (AMD EPYC), summing to 2.6 min.", "r²SCAN single point, 4 runs (16 atoms, spin-polarised, light settings): from 13 s (120 k-points) to 23 s (144 k-points) on 16 vCPUs (AMD EPYC), summing to 70 s.", "r²SCAN relaxation, 2 runs (8 atoms, 288 k-points, spin-polarised, 6 steps): 14 to 17 s each on 16 vCPUs (AMD EPYC).", "r²SCAN single point with band energies (8 atoms, 320 k-points, bands at 295 k-points): 15 s on 16 vCPUs (AMD EPYC).", "r²SCAN single point with density of states (8 atoms, 162 k-points, 1,296-point k-mesh for the density of states): 19 s on 4 vCPUs (AMD EPYC).", "r²SCAN+SOC single point with density of states (8 atoms, 162 k-points, 1,296-point k-mesh for the density of states): 30 s on 16 vCPUs (AMD EPYC).", "Together these used 51 vCPU-minutes."]}}